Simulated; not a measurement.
{"formula": "Mg3Ni2Cu", "space_group": "Cmmm", "property": "Bader charges", "method": {"name": "r²SCAN, with Bader's analysis of the density", "program": "our DFT code", "known_error": "In our tests on over 100 crystals, our DFT code's and VASP's mean charges of an element differed by 0.01 e in the median, and by about 0.3 e at most, in perchlorates, where our DFT code's match a calculation with all the electrons."}, "notes": ["A Bader charge is not an oxidation state: in a salt it's usually smaller, and in an alloy it also counts how the atoms share the space.", "Our own script averages the atoms' charges, and gives any maximum of the density on a bond between two like atoms of a non-metal or metalloid to those atoms.", "Electrons between the atoms, as in an electride, count as an atom's unless the density has a maximum there."], "values": {"mean_charges_e": {"Mg": 1.56, "Ni": -1.66, "Cu": -1.36}, "mean_basin_volumes_Å3": {"Mg": 5.5, "Ni": 23.2, "Cu": 22.2}}, "structure": {"cell": {"a": 4.359, "b": 13.086, "c": 2.984}, "sites": [["Mg", "2a", 0, 0, 0], ["Mg", "4i", 0, 0.3289, 0], ["Ni", "4j", 0, 0.1639, 0.5], ["Cu", "2c", 0.5, 0, 0.5]], "relaxed_in": "r²SCAN", "starting_structure": "a calculated one from the Alexandria database"}, "ground_state": {"method": "r²SCAN", "program": "our DFT code", "energy_above_hull_meV_per_atom": 67, "magnetic_order": "none"}, "run_times": {"this_property": ["Our DFT code, r²SCAN single point with Bader charges (6 atoms, 1,080 k-points): 26 s on 4 vCPUs (AMD EPYC)."]}}